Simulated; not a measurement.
{"formula": "Ti2AlN", "space_group": "P6_3/mmc", "property": "core-level shift in X-ray photoemission", "of": {"line": "Al 2p", "reference": "aluminium, in space group 225"}, "method": {"name": "r²SCAN without spin–orbit coupling, with a core electron lifted to the Fermi level on one atom in a supercell of 72 atoms, and the valence electrons relaxed (ΔSCF). Our own script subtracts the reference crystal's result", "program": "VASP 6.6.1", "known_error": "In our tests on 43 lines of metals it missed the measured shifts by 0.3 eV on average, and Pd's and Pt's in intermetallics were about 0.6 too high."}, "notes": ["A positive shift is a higher binding energy than the reference's. The initial-state part is from the level's depth in the ground state, and the screening part is positive where the hole is screened less well than in the reference. Satellites, vibrations and surfaces are left out.", "The level's depth is from the crystal's own cell, and the screening part from two runs of the supercell with the same settings, with the hole and without. There the hole's atom is a species of its own, and the others may have softer PAW files.", "The reference was calculated at its measured structure."], "structure": {"cell": {"a": 2.976, "c": 13.622}, "sites": [["Ti", "4f", "1/3", "2/3", 0.5856], ["Al", "2c", "1/3", "2/3", 0.25], ["N", "2a", 0, 0, 0]], "relaxed_in": "r²SCAN", "starting_structure": "a calculated one from the Materials Project"}, "values": {"binding_energy_from_the_fermi_level_eV": 71.98, "binding_energy_shift_eV": -0.72, "initial_state_part_eV": -0.94, "screening_part_eV": 0.22, "counted_from": "the Fermi level", "reference_counted_from": "the Fermi level"}, "ground_state": {"method": "r²SCAN", "program": "our DFT code", "energy_above_hull_meV_per_atom": 0, "magnetic_order": "none"}, "run_times": {"this_property": ["VASP, r²SCAN ground state with its core levels, 2 runs: 12 s (1 atom, 23×23×23 k-mesh) and 82 s (8 atoms, 1,156 k-points) on 16 vCPUs (AMD EPYC).", "VASP, r²SCAN ΔSCF core-level binding energy from a ground state and a core-hole run, 2 runs: 77 s (27 atoms, 4×4×4 k-mesh) and 12 min (72 atoms, 48 k-points) on 16 vCPUs (AMD EPYC).", "Together these used 4.0 vCPU-hours.", "Its runs, timed or not, include those on its reference."]}}